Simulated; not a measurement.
{"formula": "NiCo2Ti3(PO4)6", "space_group": "R3", "property": "electric field gradients and quadrupole couplings", "method": {"name": "r²SCAN+U (U = 2.4 eV on Ni, 2.3 eV on Co and 1.4 eV on Ti)", "program": "our DFT code", "known_error": "In our tests on 74 crystals, none a known magnet or with a U, 83 quadrupole couplings lay typically 10% from the measured ones, but small ones can be far off, and in four salts with nearly degenerate d orbitals Fe's Mössbauer splittings were mostly 1.6 to 3 times too large."}, "notes": ["The gradients are for atoms at rest. Vzz is the tensor's principal value of largest size. A coupling is the size of eQVzz/h, for the isotope's tabulated quadrupole moment Q (Stone, IAEA, INDC(NDS)-0833, 2021). A site's number counts its element's sites in the structure's order.", "The gradient at Ni is less sure than the known error says. In our repeats of gradients over 0.3 × 10²¹ V/m² that passed our other checks, our DFT code's and VASP's sizes differed by over a quarter at 17 of 48 sites of Ni and 12 of 44 of Ir, against 4% of all others.", "The remaining notes are on the crystal's structure and ground state.", "In our tests on oxides, the gap in r²SCAN with a U missed measured ones by 0.5 eV on average, and was about as often too wide as too narrow.", "r²SCAN+U can choose the wrong magnetic order, or give one to a crystal that really has none."], "caution": "Some of these results are doubtful; see the notes after them.", "values": {"sites": {"Ni": {"Vzz_1e21_V_per_m2": 0.62, "asymmetry": 0.45, "isotope": "61Ni", "quadrupole_coupling_size_MHz": 2.44, "highest_NQR_line_MHz": 1.26}, "Co1": {"Vzz_1e21_V_per_m2": 7.52, "asymmetry": 0.93, "Vzz_axis": "at 52° to its shortest bond (to O)", "isotope": "59Co", "quadrupole_coupling_size_MHz": 76.4, "highest_NQR_line_MHz": 14.8}, "Co2": {"Vzz_1e21_V_per_m2": -7.51, "asymmetry": 0.88, "Vzz_axis": "at 59° to its shortest bond (to O)", "isotope": "59Co", "quadrupole_coupling_size_MHz": 76.3, "highest_NQR_line_MHz": 15.0}, "Ti1": {"Vzz_1e21_V_per_m2": 0.61, "asymmetry": 0.41, "isotope": "49Ti", "quadrupole_coupling_size_MHz": 3.66, "highest_NQR_line_MHz": 0.771}, "Ti2": {"Vzz_1e21_V_per_m2": 0.58, "asymmetry": 0.5, "isotope": "49Ti", "quadrupole_coupling_size_MHz": 3.48, "highest_NQR_line_MHz": 0.727}, "Ti3": {"Vzz_1e21_V_per_m2": 0.38, "asymmetry": 0.88, "isotope": "49Ti", "quadrupole_coupling_size_MHz": 2.25, "highest_NQR_line_MHz": 0.442}, "P1": {"Vzz_1e21_V_per_m2": -3.59, "asymmetry": 0.24}, "P2": {"Vzz_1e21_V_per_m2": -2.57, "asymmetry": 0.76}, "O1": {"Vzz_1e21_V_per_m2": 9.46, "asymmetry": 0.18, "isotope": "17O", "quadrupole_coupling_size_MHz": 5.86, "highest_NQR_line_MHz": 1.75}, "O2": {"Vzz_1e21_V_per_m2": 9.62, "asymmetry": 0.62, "isotope": "17O", "quadrupole_coupling_size_MHz": 5.95, "highest_NQR_line_MHz": 1.68}, "O3": {"Vzz_1e21_V_per_m2": 9.58, "asymmetry": 0.05, "isotope": "17O", "quadrupole_coupling_size_MHz": 5.93, "highest_NQR_line_MHz": 1.78}, "O4": {"Vzz_1e21_V_per_m2": 9.92, "asymmetry": 0.48, "isotope": "17O", "quadrupole_coupling_size_MHz": 6.14, "highest_NQR_line_MHz": 1.77}, "O5": {"Vzz_1e21_V_per_m2": 9.79, "asymmetry": 0.04, "isotope": "17O", "quadrupole_coupling_size_MHz": 6.06, "highest_NQR_line_MHz": 1.82}, "O6": {"Vzz_1e21_V_per_m2": 9.97, "asymmetry": 0.1, "isotope": "17O", "quadrupole_coupling_size_MHz": 6.17, "highest_NQR_line_MHz": 1.85}, "O7": {"Vzz_1e21_V_per_m2": 9.55, "asymmetry": 0.66, "isotope": "17O", "quadrupole_coupling_size_MHz": 5.91, "highest_NQR_line_MHz": 1.66}, "O8": {"Vzz_1e21_V_per_m2": 9.52, "asymmetry": 0.75, "isotope": "17O", "quadrupole_coupling_size_MHz": 5.89, "highest_NQR_line_MHz": 1.62}}}, "structure": {"cell": {"a": 8.552, "c": 20.526}, "sites": [["Ni", "3a", 0, 0, 0.0014], ["Co", "3a", 0, 0, 0.14], ["Co", "3a", 0, 0, 0.6407], ["Ti", "3a", 0, 0, 0.2847], ["Ti", "3a", 0, 0, 0.497], ["Ti", "3a", 0, 0, 0.7877], ["P", "9b", 0.0005, 0.2944, 0.8945], ["P", "9b", 0.0373, 0.665, 0.0585], ["O", "9b", -0.0018, 0.2022, 0.9558], ["O", "9b", 0.0069, 0.1767, 0.5629], ["O", "9b", 0.0244, 0.8256, 0.4508], ["O", "9b", 0.0241, 0.8327, 0.0699], ["O", "9b", 0.1467, 0.4755, 0.4996], ["O", "9b", 0.1438, 0.6694, 0.9974], ["O", "9b", 0.1712, 0.4834, 0.8844], ["O", "9b", 0.1709, 0.6857, 0.3841]], "relaxed_in": "r²SCAN+U (U = 2.4 eV on Ni, 2.3 eV on Co and 1.4 eV on Ti)", "starting_structure": "a calculated one from the Materials Project"}, "ground_state": {"method": "r²SCAN+U", "program": "our DFT code", "energy_above_hull_meV_per_atom": 18, "magnetic_order": "ferrimagnetic", "kind_of_order_is_decided_in_this_method": false}, "notes_on_the_results": {"notes": ["By Löwdin's projections, Co1's d orbitals hold 7.17 electrons, and dxy + dx²−y² − (dxz + dyz)/2 − dz² is +0.27, with z along the axis of Vzz; Co2's d orbitals hold 7.17 electrons, and dxy + dx²−y² − (dxz + dyz)/2 − dz² is −0.21, with z along the axis of Vzz. These counts move charge from anions to cations, so they compare only between sites with like neighbours, and to about 0.03 electron. A positive imbalance makes Vzz more positive, but uneven p orbitals, which aren't counted, often outweigh it.", "The gradients are those of the magnetic state, whose order, uneven filling of the orbitals or slight distortion can give a site a gradient or an asymmetry that the structure's symmetry forbids. Where it makes a site's atoms differ, the largest is given. Vzz runs from −2.57 to −2.42 at P2. An NQR line leaves out the hyperfine field of that order, which would split it.", "Where the asymmetry is near 1, Vzz's sign and axis say little.", "The remaining notes are on the crystal's structure and ground state.", "The magnetic order is undecided, since the lowest states are too close to rank with confidence.", "The electrons with a U may settle in several states, and this is the lowest that a search found in this cell."]}, "run_times": {"this_property": ["Our DFT code, r²SCAN+U single point with electric field gradients (36 atoms, 144 k-points, spin-polarised): 4.1 min on 16 vCPUs (AMD EPYC).", "Our DFT code, r²SCAN+U single point (36 atoms, 144 k-points, spin-polarised): 4.7 min on 16 vCPUs (AMD EPYC).", "Together these used 2.3 vCPU-hours."]}}